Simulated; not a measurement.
{"formula": "Ag3OsCl8", "space_group": "C222", "property": "refractive index and optical absorption", "method": {"name": "r²SCAN+rVV10 by independent particles, moved to HSE06's gap, without excitons, local fields, phonons or spin–orbit coupling", "program": "dft", "known_error": "Our tests don't cover a spectrum that fails its checks."}, "notes": ["The remaining notes are on the crystal's structure and ground state.", "The ground state's two gaps alone don't show whether spin–orbit coupling has inverted the bands.", "Without a U, the gap in r²SCAN+rVV10 of a compound with moments on an open d shell can be several times too narrow.", "The magnetic orders were compared without spin–orbit coupling, which is strong on Os, and can change which is lowest.", "r²SCAN+rVV10 can choose the wrong magnetic order, or give one to a crystal that really has none."], "caution": "Some of these results are doubtful; see the notes after them.", "values": {"refractive_index_at_589_nm": null, "onset_of_direct_absorption_at_1_per_μm_eV": null}, "structure": {"cell": {"a": 7.044, "b": 10.63, "c": 7.894}, "sites": [["Ag", "2a", 0, 0, 0], ["Ag", "4k", 0.25, 0.25, 0.7657], ["Os", "2d", 0, 0, 0.5], ["Cl", "4g", 0, 0.2325, 0], ["Cl", "4h", 0, 0.219, 0.5], ["Cl", "8l", 0.2345, -0.0033, 0.7063]], "relaxed_in": "r²SCAN+rVV10", "starting_structure": "a calculated one from the Alexandria database"}, "ground_state": {"method": "r²SCAN+rVV10", "program": "dft", "energy_above_hull_meV_per_atom": 39, "magnetic_order": "antiferromagnetic"}, "notes_on_the_results": {"notes": ["The unshifted direct gap is under 0.15 eV. The dipoles grow as one over that gap, and a shift doesn't shrink them, so the absorption near the edge can be far too high. So none of the figures in these notes is given as a value.", "Optical spectrum by independent particles, in the DFT code with r²SCAN+rVV10, without excitons, local fields, phonons or spin–orbit coupling. Every transition is moved up by 0.22 eV, which makes the least direct gap 0.34 eV, as in HSE06. The band gap in HSE06 is 0.30 eV, and without phonons nothing is absorbed between the two.", "The transition across r²SCAN+rVV10's least direct gap is weak: its Kane energy 2|p|²/m is 0.04 eV, as a mean over polarisations (0.00 along a, 0.12 along b and 0.00 along c). No transition at that point up to 3.0 eV higher has a mean Kane energy of 1 eV.", "Averaged over polarisations, absorption reaches 1 per μm (10⁴ cm⁻¹) at 0.35 eV, which is 0.06 eV above the band gap of 0.30 eV, and 10 per μm at 0.62 eV. At 589 nm (2.10 eV) it is 6.0 per μm.", "The polarisations' onsets lie close together: their spread, from where one reaches 1 per μm to where all do, is 0.07 eV.", "Up to 7 eV, the mean ε₂, smoothed by 0.1 eV, has peaks of 30 at 0.7 eV, 1.3 at 2.5 eV and 4.0 at 6.2 eV.", "With the ions held, the mean permittivity is 16.95 in the static limit, for a long-wave index of 4.12 and a birefringence of 1.804. At 589 nm the mean refractive index is 1.40 (1.46 along a, 1.82 along b and 0.68 along c), with a birefringence of 1.142. That photon's energy lies above the direct gap, so the index there is the real part of a complex one, and can change fast with the wavelength. The mean index rises by 0.4095 from 656 to 486 nm, for an Abbe number of 1.0, which doesn't count, since the crystal absorbs at or near those wavelengths.", "Sunlight (AM1.5G) offers 69.0 mA/cm² above the band gap of 0.30 eV, of which a film 500 nm thick on a mirror, with no reflection at its front, absorbs 67.7. With only the radiative loss of a perfect absorber with that gap, the film's efficiency would be 4.8%.", "The shift exceeds the gap that it corrects, so the strength of the absorption near the edge is uncertain. In a magnet one shift for all transitions is crude, and those within an ion's own shell, which colour many such crystals, are missing. If p, d or f levels of Os form a band edge, spin–orbit coupling mixes them, which can brighten a weak or forbidden transition, though not one that parity forbids."]}, "run_times": {"this_property": ["HSE06 single point with band energies, 2 runs (24 atoms, 16 k-points, bands at 4 k-points, spin-polarised): 72 to 73 s each on 16 vCPUs (AMD EPYC).", "HSE06 single point with band energies (24 atoms, 16 k-points, bands at 4 k-points, spin-polarised): 2.1 min on 32 vCPUs (Intel Xeon).", "PBEsol+U single point, 6 runs (24 atoms, 9 k-points, spin-polarised): 11 to 31 s each on 4 vCPUs, summing to 1.7 min.", "PBEsol+U search for the lowest filling of the orbitals (24 atoms, 9 k-points, spin-polarised, light settings): 2.5 min on 4 vCPUs (AMD EPYC).", "r²SCAN+rVV10 single point with independent-particle optics (24 atoms, 192 k-points, 96-point k-mesh for the optics, 247 bands, k·p interpolation between the k-points, spin-polarised): 3.8 min on 16 vCPUs (Intel Xeon).", "r²SCAN+rVV10 single point with independent-particle optics (24 atoms, 192 k-points, 1 k-point for the optics, 40 empty bands, spin-polarised): 2.9 min on 16 vCPUs (Intel Xeon).", "Together these used 3.9 vCPU-hours."]}}